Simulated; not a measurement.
{"formula": "CaMoO4", "space_group": "I4_1/a", "property": "the elastic constants, and the bulk, shear and Young's moduli, in HSE06+D3", "method": {"name": "small strains in HSE06, starting from the crystal as relaxed in HSE06+D3", "program": "dft", "run_in": "HSE06+D3", "as_run": ["The DFT code strained the relaxed crystal in HSE06+D3. Its stresses are corrected for a coarse k-mesh by runs of r²SCAN+rVV10."], "in_general": "The crystal is relaxed in HSE06, with D3 dispersion if its ground state is in HSE06+D3 or has layers, chains or molecules, and strained slightly along each independent direction, in its magnetic order. Each cell's atoms are relaxed on a coarse k-mesh, and r²SCAN's change of stress on a fine one corrects for that, except in magnetic, correlated or nearly gapless insulators. The moduli are Hill's means at 0 K. The DFT code relaxes the crystal and each strained cell's atoms, and gives the stresses. Our own scripts combine them and fit the constants."}, "notes": ["The DFT code strained the relaxed crystal in HSE06+D3. Its stresses are corrected for a coarse k-mesh by runs of r²SCAN+rVV10."], "structure": {"origin_choice": 2, "cell": {"a": 5.181, "c": 11.296}, "sites": [["Ca", "4a", 0, 0.25, 0.125], ["Mo", "4b", 0, 0.25, 0.625], ["O", "16f", 0.15, 0.0075, 0.7096]], "relaxed_in": "HSE06+D3", "starting_structure": "a measured one from the Crystallography Open Database"}, "values": {"bulk_modulus_in_HSE06+D3_in_GPa": 86, "shear_modulus_in_HSE06+D3_in_GPa": 42, "Young's_modulus_in_HSE06+D3_in_GPa": 109}, "notes_on_the_results": {"notes": ["Elastic constants in GPa (atoms relaxed under strains of about 1%, x along a and y in the plane of a and b): C₁₁ = 158, C₁₂ = 67.7, C₁₃ = 49.6, C₃₃ = 134, C₄₄ = 38.4, C₆₆ = 48.4, C₁₆ = −16.6.", "A polycrystal, by Hill's mean: bulk modulus 86.3 GPa, shear modulus 42.4 GPa, Young's modulus 109 GPa, Poisson's ratio 0.29.", "Held at the hybrid's lattice and not its own, and with its atoms relaxed, r²SCAN+rVV10 gives a bulk modulus of 93.5 GPa and a shear modulus of 43.5 GPa."]}, "run_times": {"this_calculation": ["r²SCAN+rVV10 relaxation in a fixed cell for the elastic constants, 5 runs (12 atoms, 128 k-points): from 29 s (6 steps) to 2.4 min (5 steps) on 16 vCPUs (Intel Xeon), summing to 4.6 min.", "HSE06+D3 relaxation in a fixed cell for the elastic constants, 4 runs (12 atoms, 3×3×3 k-mesh): from 77 s (3 steps) to 6.9 min (5 steps) on 16 vCPUs (Intel Xeon), summing to 17 min.", "r²SCAN+rVV10 single point for the elastic constants, 6 runs (12 atoms): from 7 s to 22 s (both of those: 3×3×3 k-mesh) on 4 vCPUs, summing to 91 s.", "r²SCAN+rVV10 single point for the elastic constants, 2 runs (12 atoms, 128 k-points): 5 to 6 s each on 16 vCPUs.", "Together these used 5.8 vCPU-hours."]}}